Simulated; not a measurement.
{"formula": "BaY3F11", "space_group": "P-1", "property": "effective masses", "method": {"name": "r²SCAN without spin–orbit coupling or phonons, as the bare bands' conductivity masses, averaged over each edge's carriers at 300 K", "program": "The DFT code and BoltzTraP2 26.3.1"}, "notes": ["A carrier's mass is the harmonic mean over directions.", "The distance to the next band is the least at one k-point, among the states within 0.1 eV of the edge.", "A density-of-states mass gives the effective density of states at 300 K, and can lie under the conductivity mass where a band isn't parabolic.", "Values are capped at 50 mₑ. A heavier mass is only rough, and the interpolation's noise can make it far too light.", "Coordinates of k are in the reciprocal axes of the conventional cell.", "The remaining notes are on the crystal's structure and ground state.", "The gap of a halide in r²SCAN is typically 25 to 35% too narrow, by our tests."], "caution": "Some of these results are doubtful; see the notes after them.", "structure": {"cell": {"a": 7.677, "b": 8.075, "c": 8.125, "alpha": 80.97, "beta": 64.31, "gamma": 63.5}, "sites": [["Ba", "2i", 0.1884, 0.2525, 0.3407], ["Y", "2i", 0.2273, 0.2475, 0.7979], ["Y", "2i", 0.2702, 0.7682, 0.7079], ["Y", "2i", 0.3117, 0.7439, 0.1514], ["F", "2i", 0.0517, 0.6219, 0.3026], ["F", "2i", 0.0637, 0.0354, 0.2435], ["F", "2i", 0.0697, 0.7931, 0.0206], ["F", "2i", 0.1287, 0.5569, 0.792], ["F", "2i", 0.2267, 0.7151, 0.4657], ["F", "2i", 0.2696, 0.0414, 0.6142], ["F", "2i", 0.3236, 0.316, 0.9948], ["F", "2i", 0.3515, 0.916, 0.8903], ["F", "2i", 0.3972, 0.3121, 0.5042], ["F", "2i", 0.4264, 0.8957, 0.2651], ["F", "2i", 0.4878, 0.5654, 0.8441]], "relaxed_in": "r²SCAN", "starting_structure": "a calculated one from the Materials Project"}, "values": {"electron_mass_mₑ": 7.2, "electron_masses_by_direction_mₑ": {"along [111]": 4.9, "at 7° from [01−1]": 8.0, "at 21° from the normal to the bc plane": 12}, "electron_density_of_states_mass_mₑ": 6.4, "effective_density_of_conduction_states_at_300_K_per_cm3": 4.1e+20, "conduction_bottom_at": "Γ", "distance_to_the_next_conduction_band_eV": 0.0, "hole_mass_mₑ": "over 50", "hole_masses_by_direction_mₑ": {"at 13° from a": 31, "at 23° from [01−1]": "over 50", "at 22° from [1−1−1]": "over 50"}, "hole_density_of_states_mass_mₑ": 21, "effective_density_of_valence_states_at_300_K_per_cm3": 2.3e+21, "valence_top_at": "zone-boundary point k = (0, 0.5, 0)", "distance_to_the_next_valence_band_eV": 0.0}, "ground_state": {"method": "r²SCAN", "program": "dft", "energy_above_hull_meV_per_atom": 48, "magnetic_order": "none"}, "notes_on_the_results": {"notes": ["Holes, whose edge lies at the zone-boundary point k = (0, 0.5, 0): 30.7 mₑ at 13° from a, 74 at 23° from [01−1] and 240 at 22° from [1−1−1], with a harmonic mean of 60. Their density-of-states mass, with all bands and valleys, is 20.6 mₑ. At the edge's own wavevector, the next band lies 0.05 eV lower. Among the states within 0.1 eV of the edge, that vertical distance falls to zero."], "on_the_method": {"known_error": "We have no test on bands as narrow as its electrons' and holes', whose masses depend strongly on the functional, and whose real carriers often hop as small polarons."}}, "run_times": {"this_property": ["r²SCAN single point with band energies, 5 runs (30 atoms, 3×3×3 k-mesh): from 17 s (bands at 82 k-points) to 43 s (bands at 320 k-points) on 16 vCPUs (AMD EPYC), summing to 2.6 min.", "BoltzTraP2, band interpolation and Boltzmann transport (30 atoms, 12 bands, 425 irreducible k-points): 13 s on 4 vCPUs (AMD EPYC).", "Together these used 43 vCPU-minutes."]}}